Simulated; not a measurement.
{"formula": "Mg2VO3", "space_group": "P-3m1", "property": "refractive index and optical absorption", "method": {"name": "r²SCAN+U by independent particles, moved to HSE06's gap, without excitons, local fields, phonons or spin–orbit coupling", "program": "dft", "known_error": "We have no test on magnets, and in our tests on 54 other crystals with direct gaps over 1.2 eV, it missed the refractive index measured below the gap by 3% on average."}, "notes": ["In a magnet one shift for all transitions is crude, and those within an ion's own shell, which colour many such crystals, are missing. Its magnetic order, with its orbitals, has less symmetry than the given structure, and so adds to any difference between polarisations. Domains, or warmth, would average that part out.", "The onsets share the error of HSE06's gap. In our tests on seven magnetic oxides of Ti or V, HSE06's gap was 0.9 to 2.2 eV wider than the measured one.", "The remaining notes are on the crystal's structure and ground state.", "In our tests on oxides, the gap in r²SCAN with a U missed measured ones by 0.5 eV on average, and was about as often too wide as too narrow.", "r²SCAN+U can choose the wrong magnetic order, or give one to a crystal that really has none."], "caution": "Some of these results are doubtful; see the notes after them.", "values": {"refractive_index_at_long_wavelengths": 1.91, "electronic_permittivity": 3.64, "refractive_index_at_589_nm": 1.95, "refractive_index_at_589_nm_by_polarisation": {"across c": 1.98, "along c": 1.88}, "birefringence_at_long_wavelengths": 0.088, "birefringence_at_589_nm": 0.11, "abbe_number": 30, "onset_of_direct_absorption_at_1_per_μm_eV": 4.06, "onset_above_band_gap_eV": 0.91, "onset_of_direct_absorption_at_10_per_μm_eV": 4.26, "direct_absorption_at_589_nm_per_μm": 0, "efficiency_of_an_ideal_solar_cell_0.5_μm_thick_by_direct_absorption_percent": 0.1}, "structure": {"cell": {"a": 2.983, "c": 7.427}, "sites": [["Mg", "2d", "1/3", "2/3", 0.3367], ["V", "1a", 0, 0, 0], ["O", "1b", 0, 0, 0.5], ["O", "2d", "1/3", "2/3", 0.8229]], "relaxed_in": "r²SCAN+U (U = 1 eV on V)", "starting_structure": "a calculated one from the Open Quantum Materials Database"}, "ground_state": {"method": "r²SCAN+U", "program": "dft", "energy_above_hull_meV_per_atom": 0, "magnetic_order": "antiferromagnetic"}, "notes_on_the_results": {"notes": ["Every transition is moved up by 0.71 eV, which makes the least direct gap 3.41 eV, as in HSE06. The band gap in HSE06 is 3.15 eV, and without phonons nothing is absorbed between the two.", "The transition across r²SCAN+U's least direct gap is forbidden or nearly so: its Kane energy 2|p|²/m is under 0.01 eV. No transition at that point up to 3.0 eV higher has a mean Kane energy of 1 eV.", "Direct absorption that is under 1 per μm, but can still matter in a thick piece, begins at the least direct gap of 3.41 eV.", "Some polarisation reaches 1 per μm at 3.99 eV, and at 4.13 eV all of them do, a spread of 0.13 eV. By axis, it is first reached at 4.10 eV across c and 3.99 eV along c.", "Up to 10 eV, the mean ε₂, smoothed, has peaks of 1.5 at 4.4 eV and 3.0 at 5.2 eV.", "Sunlight (AM1.5G) offers 1.2 mA/cm² above the band gap of 3.15 eV, of which a film 500 nm thick on a mirror, with no reflection at its front, absorbs 0.0. With only the radiative loss of a perfect absorber with that gap, a film's efficiency would be 0.1%.", "The order of its spins splits polarisations that the given structure makes alike, so the spread of the onsets is unsure, and the birefringence may owe something to that order.", "The remaining notes are on the crystal's structure and ground state.", "The lowest calculated mixture of competing phases rests on the fitted energy of V, with which that metal's compounds are usually off by 0.1 eV for each of its atoms, and seldom by over 0.3. Alloys and other metal-rich compounds of V are left out in r²SCAN+U, and one of them might lower the mixture.", "A non-collinear magnetic order, of which none was calculated, is likely to be lower.", "In its magnetic order, a distortion strains the crystal by up to 0.3% and shifts atoms by up to 0.05 Å, which is averaged out in the structure that is given."]}, "run_times": {"this_property": ["HSE06 single point with band energies (24 atoms, 36 k-points, bands at 2 k-points, spin-polarised): 1.7 min on 16 vCPUs (AMD EPYC).", "r²SCAN+U single point with independent-particle optics, 2 runs (24 atoms, 144 k-points, spin-polarised): 54 s (1 k-point for the optics, 54 empty bands) and 24 min (77 empty bands) on 16 vCPUs (AMD EPYC).", "Together these used 7.2 vCPU-hours."]}}